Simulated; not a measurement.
{"formula": "Tl3CuNb2Se12", "space_group": "P2_1/c", "property": "a calculation that gave no result", "of": "relaxed structure and ground state", "method": {"name": "OFR2", "program": "VASP 6.6.1", "in_general": "The crystal is relaxed with density functional theory in VASP, a plane-wave PAW code, using OFR2, a meta-GGA functional that takes the density's Laplacian in place of the orbitals' kinetic energy, with spin. DFT starts from a learned potential's guess (PET-MAD or PET-OMat) where that lies near the starting structure, and from the starting structure too where the guess goes far. A few collinear magnetic orders are tried wherever a moment survives, and the relaxation keeps the starting symmetry unless such an order lowers it. All this is at 0 K, for perfectly ordered crystals, without zero-point energy, spin–orbit coupling, a Hubbard U or long-range dispersion forces. VASP gives the energies, forces and stresses, and our own optimiser moves the atoms and the cell, with the stress corrected for the finite cutoff. In our tests 14 of 17 magnets with up to four atoms gave a result, for 4 to 38 core-hours each, and most larger ones hadn't after three hours on 16 CPUs. Its stress missed its energy's slope by enough to move the volumes of elemental H, Mn and Fe by 4 to 5%, and its forces on Zr were noisy by up to 0.08 eV/Å. Two elements that it doesn't take here converged in it to energies that seem too low by over 0.1 eV per atom, and a compound could do the same."}, "notes": ["Its times may leave out other runs that it had begun."], "structure": {"relaxed_in": null, "starting_structure": "a measured one from the Crystallography Open Database", "before_relaxation": {"space_group": "P2_1/c", "cell": {"a": 9.575, "b": 13.172, "c": 16.83, "beta": 117.73}, "sites": [["Tl", "4e", 0.1076, 0.0904, 0.2336], ["Tl", "4e", 0.2391, 0.5797, 0.9969], ["Tl", "4e", 0.3253, 0.1179, 0.85], ["Cu", "4e", 0.1068, 0.1846, 0.4272], ["Nb", "4e", 0.2169, 0.7251, 0.2229], ["Nb", "4e", 0.4102, 0.222, 0.5837], ["Se", "4e", 0.0029, 0.6411, 0.6298], ["Se", "4e", 0.0041, 0.1147, 0.0177], ["Se", "4e", 0.0619, 0.7072, 0.8011], ["Se", "4e", 0.0881, 0.562, 0.1612], ["Se", "4e", 0.1307, 0.2258, 0.575], ["Se", "4e", 0.3333, 0.7203, 0.6204], ["Se", "4e", 0.3531, 0.6585, 0.3968], ["Se", "4e", 0.3597, 0.6012, 0.8231], ["Se", "4e", 0.3629, 0.1553, 0.4382], ["Se", "4e", 0.3916, 0.0844, 0.0617], ["Se", "4e", 0.3942, 0.0644, 0.6711], ["Se", "4e", 0.4973, 0.6792, 0.247]]}}, "notes_on_the_results": {"notes": ["The electrons did not reach self-consistency."]}, "run_times": {"this_calculation": ["The learned potential PET-MAD, first guess at the structure, which DFT may not use (72 atoms): 20 s on 4 vCPUs (Intel Xeon).", "VASP, OFR2 single point (72 atoms, 4 k-points, spin-polarised, light settings): 2.6 h on 16 vCPUs (AMD EPYC).", "The learned potential PET-OMat, finite-difference Hessian to precondition DFT's relaxation, 2 runs (72 atoms): 25 to 29 s each on 4 vCPUs.", "VASP, OFR2 relaxation, 2 runs (72 atoms): 3.5 h (12 k-points, 3 steps) and 4.9 h (4 k-points, 10 steps) on 32 vCPUs (Intel Xeon).", "VASP, OFR2 single point, with its SCF unconverged, 2 runs (72 atoms, 4 k-points, spin-polarised, light settings): 1.7 to 2.6 h each on 16 vCPUs (AMD EPYC).", "VASP, check of an input that wasn't run, unfinished: 2 s on 16 vCPUs (AMD EPYC).", "VASP, check of an input that wasn't run, unfinished: 1 s on 32 vCPUs (Intel Xeon).", "VASP, OFR2 single point with band energies, with its SCF unconverged, 3 runs (72 atoms): from 67 min (6 k-points) to 83 min (12 k-points) on 32 vCPUs (Intel Xeon), summing to 3.9 h.", "Together these used 505 vCPU-hours."]}}